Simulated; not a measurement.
{"formula": "BP", "space_group": "F-43m", "property": "Pockels effect", "method": {"name": "r²SCAN perturbation theory for χ⁽²⁾, the Raman tensors, the Born charges and the vibrations at Γ, in a clamped cell at 0 K and at low optical frequency", "program": "The DFT code, with our own scripts for combining those by Veithen, Gonze and Ghosez's formula", "known_error": "In our tests on three crystals whose gaps in r²SCAN are under 1.5 eV, CdSe's r was 0.9 times the measured one, GaAs's 1.4 times, and CuCl's had the wrong sign."}, "notes": ["r is in Voigt's notation, with x, y and z along a, b and c. Symmetry gives the entries that aren't listed, and all change sign in the inverted crystal.", "Each largest value is over all polarisations of the light and directions of the field. The field's sense, which isn't given, is the one that makes r positive, and its parts' signs follow that.", "A field E changes the refractive index n by −n³rE/2.", "A direction in square brackets is a lattice vector's.", "The remaining notes are on the crystal's structure and ground state.", "The gap in r²SCAN is typically 20 to 30% too narrow, by our tests."], "structure": {"cell": {"a": 4.537}, "sites": [["B", "4a", 0, 0, 0], ["P", "4c", 0.25, 0.25, 0.25]], "relaxed_in": "r²SCAN", "starting_structure": "a measured one from the Crystallography Open Database"}, "values": {"largest_r_pm_per_V": 0.43, "largest_n3r_pm_per_V": 11.1, "largest_n3r_over_the_permittivity_along_the_field_pm_per_V": 1.25, "of_the_largest_r": {"light_polarised": "along [111]", "field": "along [111]", "electrons_part_pm_per_V": 0.62, "ions_part_pm_per_V": -0.19, "clamped_permittivity_along_the_field": 8.83, "vibrations_that_give_most": [{"frequency_cm-1": 819, "part_pm_per_V": -0.19, "kinetic_energy": "74% on B and 26% on P"}]}, "r_pm_per_V": {"r41": 0.37}, "electrons_parts_pm_per_V": {"r41": 0.54}, "ions_parts_pm_per_V": {"r41": -0.17}, "refractive_index": 2.957}, "measured": ["Measured: refractive index 3.1 (zincblende, 300 K).", "Measured: refractive index 2.98 (single crystal, Brewster angle at 778 nm).", "Measured: refractive index 3.32 (at 488 nm, 298 K, Brewster angle)."], "ground_state": {"method": "r²SCAN", "program": "dft", "energy_above_hull_meV_per_atom": 0, "magnetic_order": "none"}, "notes_on_the_results": {"notes": ["The electrons' response keeps r²SCAN's own gap, which is about 1.4 eV on its k-mesh, though a mesh can miss the band edges. The cell is clamped, as above its acoustic resonances, so the part that a piezoelectric strain adds is left out.", "The product n³r is largest for about the same light and field as r.", "The ratio of n³r to the clamped permittivity along the field is largest for about the same light and field as r."]}, "run_times": {"this_property": ["r²SCAN DFPT Raman tensors and χ⁽²⁾ with their ground state (2 atoms, 5×5×5 k-mesh, 10×10×10 k-mesh for the field's response in a reduced basis): 22 s on 16 vCPUs (AMD EPYC).", "r²SCAN DFPT Γ-point phonons, permittivity and Born charges with their ground state (2 atoms, 7×7×7 k-mesh, 8×8×8 k-mesh for the field's response in a reduced basis): 10 s on 4 vCPUs (Intel Xeon).", "Together these used 6.5 vCPU-minutes."]}}